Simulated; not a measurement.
{"formula": "Zr4CN", "space_group": "Imma", "property": "Bader charges", "method": {"name": "r²SCAN, with Bader's analysis of the density", "program": "our DFT code", "known_error": "In our tests on over 100 crystals, our DFT code's and VASP's mean charges of an element differed by 0.01 e in the median, and by about 0.3 e at most, in perchlorates, where our DFT code's match a calculation with all the electrons."}, "notes": ["Sites are numbered by element in the order of the structure's list, and are given only where an element's atoms differ by 0.05 e or more.", "A Bader charge is not an oxidation state: in a salt it's usually smaller, and in an alloy it also counts how the atoms share the space.", "Our own script averages the atoms' charges, and gives any maximum of the density on a bond between two like atoms of a non-metal or metalloid to those atoms.", "Electrons between the atoms, as in an electride, count as an atom's unless the density has a maximum there."], "caution": "The crystal's structure or ground state is in some doubt; see the notes after the results.", "structure": {"cell": {"a": 6.603, "b": 6.585, "c": 9.294}, "sites": [["Zr", "8h", 0, 0.0087, 0.2447], ["Zr", "8i", 0.2367, 0.25, 0.0049], ["C", "4c", 0.25, 0.25, 0.25], ["N", "4a", 0, 0, 0]], "relaxed_in": "r²SCAN", "starting_structure": "a calculated one from the Alexandria database"}, "values": {"mean_charges_e": {"Zr": 1.09, "C": -2.34, "N": -2.0}, "charges_of_unlike_sites_e": {"Zr1": 1.14, "Zr2": 1.03}, "mean_basin_volumes_Å3": {"Zr": 18.3, "C": 15.1, "N": 12.7}}, "ground_state": {"method": "r²SCAN", "program": "our DFT code", "energy_above_hull_meV_per_atom": 42, "magnetic_order": "ferromagnetic", "kind_of_order_is_decided_in_this_method": false}, "notes_on_the_results": {"notes": ["The remaining notes are on the crystal's structure and ground state.", "Another structure of this formula, one from Alexandria in space group I4_1md, lies 8 meV per atom below the crystal.", "The magnetic order is undecided, since the lowest states are too close to rank with confidence. DFT often gives a metal weak moments that the real one lacks, so this one's may not be real."]}, "run_times": {"this_property": ["Our DFT code, r²SCAN single point with Bader charges (12 atoms, 432 k-points, spin-polarised): 29 s on 16 vCPUs (AMD EPYC)."]}}